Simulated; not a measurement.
{"formula": "ZrB12", "space_group": "Fm-3m", "property": "the elastic constants, and the bulk, shear and Young's moduli", "method": {"name": "small strains, starting from the crystal as relaxed in rev-vdW-DF2", "program": "VASP 6.6.1", "run_in": "rev-vdW-DF2", "as_run": ["VASP strained the relaxed crystal, in rev-vdW-DF2."], "in_general": "The cell is strained slightly along each independent direction, its atoms are relaxed, and the elastic constants are read from the stresses, in the ground state's own method and magnetic order. The moduli are Hill's means for a dense polycrystal at 0 K. They say how a perfect crystal gives at first, and nothing of when it yields or breaks. Our DFT code, VASP or ABINIT gives the forces and stresses, and our own scripts fit the constants to them. Outside our DFT code they also relax the atoms, and they correct VASP's stress for its cutoff."}, "notes": ["VASP strained the relaxed crystal, in rev-vdW-DF2."], "values": {"bulk_modulus_in_GPa": 235, "shear_modulus_in_GPa": 206, "Young's_modulus_in_GPa": 478}, "structure": {"cell": {"a": 7.392}, "sites": [["Zr", "4a", 0, 0, 0], ["B", "48i", 0.5, 0.1697, 0.1697]], "relaxed_in": "rev-vdW-DF2", "starting_structure": "a measured one from the Crystallography Open Database"}, "notes_on_the_results": {"notes": ["Elastic constants in GPa (atoms relaxed under strains of about 2%): C₁₁ = 437, C₁₂ = 134, C₄₄ = 253.", "A polycrystal, by Hill's mean: bulk modulus 235 GPa, shear modulus 206 GPa, Young's modulus 478 GPa, Poisson's ratio 0.16."]}, "run_times": {"this_calculation": ["The learned potential PET-OMat, finite-difference Hessian to precondition DFT's relaxation, 2 runs (13 atoms): 10 to 11 s each on 4 vCPUs (AMD EPYC).", "VASP, rev-vdW-DF2 relaxation in a fixed cell for the elastic constants, 2 runs (13 atoms, 11×11×11 k-mesh, 3 steps): 4.7 to 5.9 min each on 16 vCPUs (AMD EPYC).", "Together these used 2.8 vCPU-hours."]}}